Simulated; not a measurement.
{"material": "amorphous SiO₂/largely crystalline HfO₂ with an oxide layer of 75% Li and 25% Pr", "family": "dipole layers between amorphous silica and largely crystalline hafnia", "design": {"dopant": "Pr", "codopant": "Li", "share": 75}, "added_cations_1e14_per_cm2": {"Li": 5.44, "Pr": 1.81}, "method": "Learned potentials made this structure. NEP89 quenched the two films, and PET-MAD relaxed them, and then, with every mass set to 25 u, melted the middle of the stack at 5000 K, held it at 3200 K for 4.5 ps, cooled it to 1400 K in 9 ps and then to 100 K, and relaxed it. r²SCAN in our DFT code at 500 eV (PAW, Γ point, dipole correction) then relaxed it for up to 12 steps, towards 0.12 eV/Å. Atoms tagged 0 stayed where the potentials put them, and those tagged 2 moved as one body. The undoped stacks' and crystalline oxides' values were calculated beforehand in our DFT code, with the same PAW files. A threshold shift is the vacuum step of a blank, which is the same stack with a layer of HfO₂, less this stack's. The learned potential is poor for open 4f shells, so it melted La in place of Pr, and only the DFT relaxation tells the two apart. There Pr is trivalent, with its 4f electrons held in the core, so their levels are left out of the gap.", "check_against_measurements": "This method missed its check: for six elements, differences between mean shifts were 0.32 V off, where 0.25 was allowed and predicting no change gives 0.44. That supports a large change's direction, and not its size. The other quantities are unchecked. No measured shift was compared for Li. No measured shift was compared for Pr.", "limits": "There is no silicon channel, gate metal or fixed charge, and the layer was put at the interface by hand. The potentials have no explicit long-range electrostatics. PET-MAD's energies favour large dipoles more than r²SCAN's do, so it probably exaggerates differences between layers. The slab's free faces can set its gap. The melt's height is fixed by an assumed volume for each oxide, which the added thickness mostly repeats.", "note": "This is one small glass. Its step scatters from glass to glass by 0.6 to 1.2 V, depending on the layer, so only the mean of many is a prediction. A state's shares are as our DFT code divides it among the atoms, and another division would give other shares.", "caution": "Some of these results are doubtful; see the notes after them.", "zero_of_the_shifts": "The blank only adds HfO₂ to HfO₂, which should shift nothing, yet its vacuum step lies 0.26 ± 0.05 V from that of the stack with no layer, for an unknown cause. So the zero of these shifts is unsure by about that much, and those from the blank were mostly more negative than the measured ones.", "threshold_shift_of_all_cells_V": {"mean": -0.906, "standard_error": 0.068, "cells": 128, "mean_from_the_stack_with_no_layer": -0.641}, "r2SCAN": {"vacuum_step_hafnia_less_silica_eV": -2.233, "slab_gap_eV": 3.512, "highest_filled_state_shares": {"Si": 0.04, "O": 0.93, "Hf": 0.0, "Pr": 0.0, "Li": 0.03}, "lowest_empty_state_shares": {"Si": 0.0, "O": 0.4, "Hf": 0.6, "Pr": 0.0, "Li": 0.0}, "threshold_shift_V": 0.539, "largest_force_left_eV_per_angstrom": 0.081, "dopants": {"Li": {"effective_coordination_number": 2.69, "oxygen_bond_angstrom": 1.909, "share_of_its_oxygens_on_Si": 0.79, "share_of_its_oxygens_on_Hf": 0.57}, "Pr": {"effective_coordination_number": 4.36, "oxygen_bond_angstrom": 2.343, "share_of_its_oxygens_on_Si": 0.88, "share_of_its_oxygens_on_Hf": 0.5}}, "Si_O_Si_bridges": 37, "oxygens_on_one_Si": 22, "O_O_bonds": 0}, "structure_from_the_learned_potentials": {"cell_angstrom": [10.5, 10.5, 28.0], "elements": "Si O O O O O Si O O O O O Si Si O Si O O O Si O O O Si O Si Si Si O O Si Si O Si Si Si O O O Si Si O Si O O Si O O O O O Si O Si O O O O Si O Si O Si O O O O O O O O O O O O O O O Hf Hf O O O O O Hf Hf Hf Hf O O O O O O O Hf O Hf Hf O Hf O Hf Hf O O O O O Hf O O O O O O Hf O O O Hf O O Hf Hf O Hf O O Hf O Hf Hf O Hf O O O O O O Hf Hf Pr Pr O Li O Li Li O Li Li O O O Li", "tags": "11011111001111111000010010000111011000100000100000101010101000101110011111122212122121211121221121222221222111211212211212111112221221221112221111111111111111", "positions_angstrom": [[0.61, 0.938, 13.98], [3.08, 8.911, 12.51], [5.498, 1.942, 7.808], [5.452, 7.818, 11.79], [8.513, 4.173, 14.724], [7.257, 9.74, 11.609], [2.265, 6.496, 9.442], [4.03, 3.191, 13.942], [8.62, 5.064, 6.709], [3.021, 6.167, 8.015], [4.602, 1.075, 15.607], [6.842, 4.988, 11.355], [6.755, 8.357, 10.987], [7.078, 4.456, 15.468], [3.975, 6.516, 13.363], [0.616, 5.043, 11.301], [7.46, 0.317, 14.014], [2.45, 4.68, 5.806], [6.457, 4.384, 8.037], [3.416, 8.642, 6.27], [3.221, 0.674, 7.448], [8.296, 5.843, 9.201], [1.993, 8.897, 7.065], [6.089, 3.212, 6.986], [1.066, 6.262, 12.309], [8.752, 9.887, 7.331], [2.376, 6.126, 6.5], [6.188, 8.374, 7.82], [5.011, 3.895, 5.983], [3.685, 1.651, 9.895], [3.864, 7.549, 12.067], [6.819, 0.546, 12.515], [9.232, 0.253, 6.031], [8.113, 5.746, 10.804], [9.949, 3.614, 15.237], [0.744, 7.982, 7.592], [3.233, 3.182, 7.801], [9.786, 8.64, 7.503], [1.154, 7.676, 9.151], [7.53, 5.58, 7.824], [8.826, 3.444, 6.61], [0.48, 1.343, 7.648], [0.002, 1.269, 6.089], [3.533, 9.895, 5.239], [3.271, 6.93, 10.653], [3.462, 3.5, 6.202], [7.404, 2.807, 6.138], [4.726, 8.61, 7.203], [8.807, 0.345, 8.65], [3.287, 2.171, 5.295], [7.374, 4.718, 17.052], [3.953, 1.818, 8.35], [8.97, 8.61, 14.424], [2.821, 0.724, 5.842], [2.233, 0.908, 13.804], [9.991, 2.781, 5.682], [6.246, 5.669, 14.786], [9.069, 2.975, 8.152], [7.633, 9.446, 14.836], [6.768, 6.92, 7.402], [9.789, 1.638, 8.709], [0.836, 6.633, 6.662], [4.588, 2.721, 15.351], [7.237, 9.408, 7.157], [8.024, 7.351, 11.252], [10.388, 1.888, 10.142], [1.352, 5.227, 9.853], [3.229, 7.18, 5.588], [1.272, 0.677, 5.328], [9.506, 5.086, 11.313], [1.304, 3.716, 11.904], [6.266, 8.509, 9.441], [9.316, 6.996, 16.936], [6.148, 3.139, 15.413], [1.05, 2.219, 18.566], [10.074, 5.213, 22.712], [2.017, 5.218, 22.751], [7.585, 3.47, 20.943], [2.655, 3.456, 18.347], [0.869, 10.463, 22.332], [7.412, 1.829, 11.84], [10.111, 3.462, 20.754], [2.018, 8.712, 22.751], [6.291, 8.588, 14.695], [4.819, 5.224, 22.693], [1.586, 9.786, 18.709], [3.449, 8.717, 21.216], [10.017, 3.435, 18.554], [1.227, 6.392, 16.696], [5.18, 0.422, 12.685], [4.82, 1.724, 22.694], [8.438, 1.956, 19.036], [10.111, 6.964, 20.755], [4.86, 6.969, 20.734], [0.98, 4.787, 18.032], [5.704, 2.459, 17.975], [8.702, 5.22, 21.239], [0.312, 0.061, 15.322], [8.702, 1.72, 21.239], [0.869, 6.965, 22.333], [7.587, 6.972, 20.943], [6.11, 10.472, 22.326], [4.819, 8.722, 22.69], [10.085, 8.883, 16.277], [0.871, 3.464, 22.333], [2.331, 10.464, 20.933], [4.859, 3.468, 20.738], [3.51, 3.217, 16.546], [8.225, 8.554, 19.047], [6.105, 10.232, 18.139], [6.112, 3.471, 22.326], [5.898, 7.317, 17.211], [3.728, 8.802, 15.272], [7.259, 5.222, 22.756], [2.597, 0.141, 17.386], [2.334, 3.468, 20.936], [10.074, 8.72, 22.711], [4.953, 7.257, 15.341], [6.064, 5.609, 19.029], [2.021, 1.714, 22.751], [8.645, 5.008, 19.124], [6.112, 6.972, 22.323], [0.851, 7.643, 15.129], [3.441, 5.17, 19.106], [4.402, 6.857, 18.567], [3.818, 10.297, 14.054], [1.065, 8.117, 17.723], [3.45, 1.717, 21.219], [7.262, 1.724, 22.761], [7.583, 10.474, 20.944], [6.722, 3.768, 18.89], [7.259, 8.723, 22.757], [3.45, 5.219, 21.219], [4.562, 0.81, 17.723], [2.331, 6.967, 20.932], [8.701, 8.723, 21.237], [3.377, 8.591, 19.089], [0.561, 4.825, 15.359], [3.517, 1.814, 19.156], [4.858, 10.47, 20.738], [10.079, 1.714, 22.707], [10.11, 10.46, 20.752], [7.777, 6.705, 18.141], [8.032, 10.42, 18.371], [0.262, 8.368, 12.93], [2.327, 4.592, 13.708], [9.738, 2.86, 16.651], [5.912, 5.571, 12.851], [3.308, 6.448, 16.696], [9.367, 1.514, 11.609], [6.728, 3.216, 10.962], [10.439, 0.221, 12.717], [0.485, 1.225, 16.882], [4.088, 0.507, 11.145], [8.112, 9.799, 16.396], [10.191, 10.247, 17.908], [0.155, 2.514, 14.242], [1.676, 2.398, 10.421]]}, "structure_after_r2SCAN": {"cell_angstrom": [10.5, 10.5, 28.0], "elements": "Si O O O O O Si O O O O O Si Si O Si O O O Si O O O Si O Si Si Si O O Si Si O Si Si Si O O O Si Si O Si O O Si O O O O O Si O Si O O O O Si O Si O Si O O O O O O O O O O O O O O O Hf Hf O O O O O Hf Hf Hf Hf O O O O O O O Hf O Hf Hf O Hf O Hf Hf O O O O O Hf O O O O O O Hf O O O Hf O O Hf Hf O Hf O O Hf O Hf Hf O Hf O O O O O O Hf Hf Pr Pr O Li O Li Li O Li Li O O O Li", "tags": "11011111001111111000010010000111011000100000100000101010101000101110011111122212122121211121221121222221222111211212211212111112221221221112221111111111111111", "positions_angstrom": [[0.511, 0.679, 13.856], [3.033, 8.726, 12.435], [5.498, 1.942, 7.808], [5.427, 7.647, 11.762], [8.431, 3.937, 14.613], [7.234, 9.595, 11.608], [2.215, 6.419, 9.411], [3.923, 2.988, 13.851], [8.62, 5.064, 6.709], [3.021, 6.167, 8.015], [4.512, 0.848, 15.496], [6.826, 4.848, 11.294], [6.735, 8.217, 10.983], [6.992, 4.202, 15.351], [3.922, 6.33, 13.298], [0.596, 4.897, 11.21], [7.391, 0.099, 14.009], [2.45, 4.68, 5.806], [6.457, 4.384, 8.037], [3.416, 8.642, 6.27], [3.221, 0.674, 7.448], [8.307, 5.824, 9.195], [1.993, 8.897, 7.065], [6.089, 3.212, 6.986], [1.063, 6.114, 12.206], [8.752, 9.887, 7.331], [2.376, 6.126, 6.5], [6.188, 8.374, 7.82], [5.011, 3.895, 5.983], [3.693, 1.621, 9.895], [3.834, 7.376, 12.008], [6.771, 0.386, 12.511], [9.232, 0.253, 6.031], [8.102, 5.621, 10.781], [9.865, 3.344, 15.096], [0.744, 7.982, 7.592], [3.233, 3.182, 7.801], [9.786, 8.64, 7.503], [1.145, 7.641, 9.154], [7.53, 5.58, 7.824], [8.826, 3.444, 6.61], [0.48, 1.343, 7.648], [0.002, 1.269, 6.089], [3.533, 9.895, 5.239], [3.263, 6.752, 10.611], [3.462, 3.5, 6.202], [7.404, 2.807, 6.138], [4.726, 8.61, 7.203], [8.807, 0.345, 8.65], [3.287, 2.171, 5.295], [7.29, 4.436, 16.942], [3.953, 1.818, 8.35], [8.876, 8.334, 14.342], [2.821, 0.724, 5.842], [2.133, 0.676, 13.725], [9.991, 2.781, 5.682], [6.164, 5.431, 14.698], [9.069, 2.975, 8.152], [7.557, 9.19, 14.761], [6.768, 6.92, 7.402], [9.789, 1.638, 8.709], [0.836, 6.633, 6.662], [4.492, 2.492, 15.24], [7.237, 9.408, 7.157], [8.01, 7.218, 11.28], [10.369, 1.856, 10.154], [1.279, 5.144, 9.75], [3.229, 7.18, 5.588], [1.272, 0.677, 5.328], [9.485, 4.933, 11.277], [1.324, 3.594, 11.815], [6.25, 8.45, 9.449], [9.262, 6.693, 16.856], [6.059, 2.889, 15.294], [0.959, 1.905, 18.472], [9.99, 4.894, 22.596], [1.932, 4.9, 22.636], [7.5, 3.151, 20.828], [2.571, 3.149, 18.248], [0.784, 10.144, 22.216], [7.369, 1.682, 11.864], [10.027, 3.143, 20.639], [1.934, 8.393, 22.636], [6.228, 8.323, 14.611], [4.734, 4.906, 22.577], [1.508, 9.518, 18.598], [3.365, 8.398, 21.101], [9.942, 3.132, 18.422], [1.121, 6.117, 16.604], [5.131, 0.24, 12.638], [4.736, 1.405, 22.579], [8.347, 1.654, 18.919], [10.026, 6.645, 20.64], [4.775, 6.65, 20.619], [0.904, 4.478, 17.922], [5.608, 2.165, 17.853], [8.618, 4.901, 21.124], [0.205, -0.217, 15.189], [8.617, 1.401, 21.123], [0.785, 6.646, 22.218], [7.503, 6.653, 20.828], [6.025, 10.154, 22.211], [4.734, 8.403, 22.575], [10.018, 8.608, 16.172], [0.786, 3.145, 22.218], [2.246, 10.146, 20.818], [4.774, 3.149, 20.623], [3.433, 2.966, 16.46], [8.144, 8.25, 18.95], [6.025, 9.949, 18.01], [6.027, 3.152, 22.211], [5.828, 7.033, 17.137], [3.695, 8.605, 15.202], [7.174, 4.903, 22.64], [2.496, -0.138, 17.258], [2.249, 3.149, 20.821], [9.99, 8.402, 22.595], [4.869, 7.025, 15.263], [5.986, 5.291, 18.932], [1.936, 1.395, 22.635], [8.575, 4.704, 19.011], [6.027, 6.653, 22.208], [0.768, 7.349, 15.025], [3.357, 4.858, 18.996], [4.323, 6.545, 18.454], [3.728, 10.08, 13.948], [0.988, 7.848, 17.608], [3.366, 1.398, 21.104], [7.177, 1.405, 22.646], [7.499, 10.155, 20.829], [6.649, 3.459, 18.759], [7.174, 8.404, 22.641], [3.365, 4.9, 21.103], [4.478, 0.512, 17.581], [2.246, 6.648, 20.816], [8.617, 8.404, 21.122], [3.284, 8.281, 18.982], [0.495, 4.538, 15.228], [3.435, 1.492, 19.039], [4.773, 10.151, 20.622], [9.994, 1.395, 22.592], [10.025, 10.142, 20.636], [7.705, 6.401, 18.031], [7.949, 10.117, 18.272], [0.134, 8.136, 12.848], [2.278, 4.482, 13.627], [9.665, 2.592, 16.519], [5.889, 5.44, 12.765], [3.224, 6.184, 16.589], [9.304, 1.318, 11.547], [6.682, 3.06, 10.953], [10.363, -0.032, 12.579], [0.41, 0.932, 16.751], [4.127, 0.353, 11.025], [8.04, 9.49, 16.322], [10.114, 9.968, 17.8], [0.01, 2.237, 14.082], [1.688, 2.244, 10.431]]}, "notes_on_the_results": {"known_limit": "Where our DFT code holds a lanthanide's 4f shell in the core, it uses pslibrary's PAW files with an added f projector. That projector was set by agreement with VASP, so a repeat in VASP isn't wholly independent. "}, "run_times": ["melt and quench of 2 cells with the learned potential PET-MAD, 64 runs (158 atoms): 2,025 to 6,160 s each on 4 vCPUs (AMD EPYC, Intel Xeon).", "r²SCAN relaxation in our DFT code, 128 runs (158 atoms): 114 to 981 s each on 16 vCPUs (AMD EPYC, Intel Xeon).", "HSE06 single point in our DFT code, 4 runs (158 atoms): 711 to 928 s each on 16 vCPUs (Intel Xeon)."]}